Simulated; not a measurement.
{"formula": "Na2Cr(CO3)(PO4)", "space_group": "P2_1/m", "property": "refractive index and optical absorption", "method": {"name": "r²SCAN+U by independent particles, moved to HSE06's gap, without excitons, local fields, phonons or spin–orbit coupling", "program": "dft", "known_error": "We have no test on magnets, and in our tests on 54 other crystals with direct gaps over 1.2 eV, it missed the refractive index measured below the gap by 3% on average."}, "notes": ["In a magnet one shift for all transitions is crude, and those within an ion's own shell, which colour many such crystals, are missing.", "The onsets share the error of HSE06's gap. In our tests on 44 magnetic insulators of 3d metals, HSE06 missed the measured gap, mostly an edge of absorption, by 0.7 eV on average, and was usually too wide.", "The remaining notes are on the crystal's structure and ground state.", "In our tests on oxides, the gap in r²SCAN with a U missed measured ones by 0.5 eV on average, and was about as often too wide as too narrow.", "r²SCAN+U can choose the wrong magnetic order, or give one to a crystal that really has none."], "structure": {"cell": {"a": 5.14, "b": 6.442, "c": 8.869, "beta": 91.45}, "sites": [["Na", "4f", 0.2376, 0.01, 0.2663], ["Cr", "2e", 0.2128, 0.25, 0.8501], ["C", "2e", 0.2809, 0.25, 0.5818], ["P", "2e", 0.7146, 0.25, 0.0757], ["O", "2e", 0.0525, 0.25, 0.6428], ["O", "2e", 0.3176, 0.25, 0.4445], ["O", "2e", 0.4146, 0.25, 0.0481], ["O", "2e", 0.4695, 0.25, 0.6846], ["O", "2e", 0.8488, 0.25, 0.9224], ["O", "4f", 0.2036, 0.558, 0.8325]], "relaxed_in": "r²SCAN+U (U = 1 eV on Cr)", "starting_structure": "a calculated one from the Materials Project"}, "values": {"refractive_index_at_long_wavelengths": 1.62, "electronic_permittivity": 2.61, "refractive_index_at_589_nm": 1.63, "refractive_index_at_589_nm_by_polarisation": {"along b": 1.58, "nearly perpendicular to the bc plane": 1.62, "at 8° from c": 1.7}, "birefringence_at_long_wavelengths": 0.115, "birefringence_at_589_nm": 0.123, "abbe_number": 47, "onset_of_direct_absorption_at_1_per_μm_eV": 5.52, "onset_above_band_gap_eV": 0.22, "onset_of_direct_absorption_at_10_per_μm_eV": 6.07, "direct_absorption_at_589_nm_per_μm": 0, "efficiency_of_an_ideal_solar_cell_0.5_μm_thick_by_direct_absorption_percent": 0.0}, "ground_state": {"method": "r²SCAN+U", "program": "dft", "energy_above_hull_meV_per_atom": 4, "magnetic_order": "antiferromagnetic"}, "notes_on_the_results": {"notes": ["Every transition is moved up by 1.60 eV, which makes the least direct gap 5.32 eV, as in HSE06. That is also its band gap, to within 0.02 eV.", "The transition across r²SCAN+U's least direct gap is forbidden or nearly so: its Kane energy 2|p|²/m is under 0.01 eV. The first transition at that point whose mean Kane energy is 1 eV or more lies 2.39 eV higher.", "Some polarisation reaches 1 per μm at 5.37 eV, and each has done so by 5.74 eV. But they don't all reach it at once until 6.01 eV.", "Up to 12 eV, the mean ε₂, smoothed by 0.1 eV, has peaks of 2.2 at 6.3 eV, 2.5 at 7.7 eV, 1.6 at 8.9 eV and 2.7 at 9.7 eV."]}, "run_times": {"this_property": ["HSE06 single point with band energies (48 atoms, 12 k-points, bands at 7 k-points, spin-polarised): 2.2 min on 32 vCPUs (Intel Xeon).", "r²SCAN+U single point with independent-particle optics (48 atoms, 72 k-points, 36-point k-mesh for the optics, 317 bands, k·p interpolation between the k-points, spin-polarised): 3.8 min on 16 vCPUs (Intel Xeon).", "r²SCAN+U single point with independent-particle optics (48 atoms, 72 k-points, 1 k-point for the optics, 98 empty bands, spin-polarised): 2.2 min on 16 vCPUs (Intel Xeon).", "Together these used 2.8 vCPU-hours."]}}